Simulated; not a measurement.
{"formula": "CsReO4", "space_group": "I4_1/amd", "property": "relaxed structure and formation energy", "method": {"name": "r²SCAN", "program": "our DFT code", "known_error": "On oxides and halides in our tests, it missed measured formation enthalpies by 0.07 eV per atom and volumes by 1% on average. Its competing phases and elements may have used one too. Put on one zero, their energies agreed within 0.13 meV per atom in nine of ten, but about one magnetic run in fifty ended in another state."}, "notes": ["A learned potential took the relaxation's first steps, and DFT finished it. No distortion of lower symmetry was looked for, except any that an order of spins or orbitals brings, so the crystal may be unstable against one.", "The values with spin–orbit coupling rest on a further run, with no atom moved. All the others leave it out. In our tests on six compounds, our DFT code and VASP differed by 0.01 eV per atom on average in the coupling's effect on the formation energy.", "The hull is built from a list of measured and predicted phases of these elements, in the same method. Most of those were relaxed by a learned potential and then loosely by DFT, which in a few left the potential's cell as it was.", "In our tests the cohesive energies of 22 transition metals missed by 0.4 eV per atom on average, and a compound carries its elements' errors in proportion.", "The formation energy is relative to bcc Cs, hcp Re and O₂ molecules.", "A real form can lie above another if it is made at high pressure or temperature. DFT can also misrank two forms, as r²SCAN puts rutile above anatase, and hcp Co above bcc.", "The gap in r²SCAN is typically 20 to 30% too narrow, by our tests."], "structure": {"origin_choice": 2, "cell": {"a": 5.912, "c": 14.749}, "sites": [["Cs", "4a", 0, 0.75, 0.125], ["Re", "4b", 0, 0.25, 0.375], ["O", "16h", 0, 0.0101, 0.3079]], "relaxed_in": "r²SCAN", "before_relaxation": {"source": "a calculated one from the Materials Project", "space_group": "I4_1/amd", "origin_choice": 2, "cell": {"a": 5.904, "c": 14.749}, "sites": [["Cs", "4a", 0, 0.75, 0.125], ["Re", "4b", 0, 0.25, 0.375], ["O", "16h", 0, 0.0078, 0.3074]]}}, "values": {"formation_energy_eV_per_atom": -2.046, "energy_above_hull_meV_per_atom": 10, "cohesive_energy_eV_per_atom": 5.31, "band_gap_eV": 4.82, "gap_is_direct": true, "least_direct_gap_eV": 4.82, "density_g_per_cm3": 4.94, "volume_Å3_per_atom": 21.48, "magnetic_order": "none", "formation_energy_with_spin_orbit_eV_per_atom": -2.035, "band_gap_with_spin_orbit_eV": 4.81, "least_direct_gap_with_spin_orbit_eV": 4.81, "dimensions_of_bonding": 3, "is_polar": false, "nearest_neighbours_Å": {"Re–O": 1.73, "Cs–O": 3.11}, "neighbours": {"Cs": "12 O (4 at 3.11 and 8 at 3.48 Å)", "Re": "4 O at 1.73 Å [ReO₄ tetrahedron]", "O": "1 Re at 1.73 Å and 3 Cs (1 at 3.11 and 2 at 3.48 Å)"}, "lowest_mixture_of_other_formulas": [{"formula": "Cs3Re2O8", "space_group": "R-3m", "share_of_atoms": 0.722, "formation_energy_eV_per_atom": -1.999, "structure_is_by_analogy": true}, {"formula": "Re2O7", "space_group": "P2_12_12_1", "share_of_atoms": 0.25, "formation_energy_eV_per_atom": -1.64, "structure_is_from": "the Materials Project"}, {"formula": "O2", "space_group": "C2/m", "share_of_atoms": 0.028, "formation_energy_eV_per_atom": -0.028, "structure_is_from": "the Materials Project"}], "energy_above_that_mixture_meV_per_atom": -192}, "measured": ["The measured melting point is 893 K, by differential scanning calorimetry (Cholsaipant et al., Journal of Thermal Analysis and Calorimetry, 2022).", "Measured on CsReO4 (orthorhombic H0_4, Pnma): density 4.99 g/cm³.", "Measured on CsReO4 (Pnma): formation enthalpy -1076 kJ/mol, or -1.859 eV/atom (298 K).", "Measured on CsReO4 (Pnma): formation enthalpy -1076 kJ/mol (298 K)."], "notes_on_the_results": {"notes": ["The crystal lies 10 meV per atom above another structure of this formula, one from the Materials Project in space group Pnma. That structure has a formation energy of −2.056 eV per atom and 20.6 Å³ per atom, and is listed with 24 atoms in its primitive cell. On its own mesh of k-points, that structure's gap is 4.9 eV in r²SCAN. The Materials Project or the COD lists a sample in that space group.", "The relaxed crystal is itself among the listed phases, one from the Materials Project, and the Materials Project or the COD lists a sample in its space group.", "No moments survive from a start with parallel spins.", "The band gap is direct, at Γ."]}, "run_times": {"relaxation_and_ground_state": ["Our DFT code, r²SCAN single point, 3 runs (12 atoms): from 4 s (32 k-points) to 8 s (32 k-points, spin-polarised) on 4 vCPUs, summing to 19 s.", "Our DFT code, r²SCAN relaxation (12 atoms, 32 k-points, 4 steps): 7 s on 4 vCPUs (AMD EPYC).", "Our DFT code, r²SCAN single point with band energies, 2 runs (12 atoms, 32 k-points): 5 s (bands at 3 k-points) and 6 s (bands at 39 k-points) on 4 vCPUs.", "Our DFT code, r²SCAN+SOC single point with band energies (12 atoms, 32 k-points, bands at 9 k-points): 11 s on 4 vCPUs (Intel Xeon 6975P-C).", "Together these used 3.2 vCPU-minutes."]}}